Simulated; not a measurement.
{"formula": "Li2HfTiPt2Ga2", "space_group": "P-4m2", "property": "band gap", "method": {"name": "HSE06, without phonons or spin–orbit coupling, but for the values that name the coupling", "program": "dft", "known_error": "In our tests on nine compounds of Pd, Pt or Ir without moments, none an oxide, fluoride or chloride, HSE06 missed the measured gap by 0.3 eV on average, either way."}, "notes": ["HSE06's band edges were sought on its k-mesh, at points where the ground state's bands lie at or near their edges, and where its own levels pointed to a narrower gap. So a place that symmetry doesn't fix is usually taken from those bands, and is only rough.", "The change that spin–orbit coupling makes to the gap is from HSE06 made self-consistent with it.", "Coordinates of k are in the reciprocal axes of the conventional cell."], "structure": {"cell": {"a": 4.37, "c": 6.203}, "sites": [["Li", "2g", 0, 0.5, 0.2658], ["Hf", "1a", 0, 0, 0], ["Ti", "1c", 0.5, 0.5, 0.5], ["Pt", "2g", 0, 0.5, 0.7421], ["Ga", "1b", 0.5, 0.5, 0], ["Ga", "1d", 0, 0, 0.5]], "relaxed_in": "r²SCAN", "starting_structure": "a calculated one from the Open Quantum Materials Database"}, "values": {"band_gap_eV": 1.73, "gap_type": "indirect", "valence_top_at": "near k = (0.33, 0, 0)", "conduction_bottom_at": "Γ", "least_direct_gap_eV": 2.01, "least_direct_gap_at": "near k = (0.29, 0, 0)", "band_gap_with_spin_orbit_eV": 1.7, "least_direct_gap_with_spin_orbit_eV": 1.92}, "ground_state": {"method": "r²SCAN", "program": "dft", "energy_above_hull_meV_per_atom": 4, "band_gap_eV": 1.38, "band_gap_with_spin_orbit_eV": 1.35, "magnetic_order": "none"}, "run_times": {"this_property": ["HSE06 single point with band energies, 2 runs (8 atoms): 12 s (32 k-points, bands at 2 k-points) and 25 s (108 k-points, bands at 7 k-points) on 16 vCPUs (Intel Xeon).", "HSE06+SOC single point with band energies (8 atoms, 32 k-points, bands at 2 k-points): 40 s on 16 vCPUs (Intel Xeon).", "Together these used 21 vCPU-minutes."]}}